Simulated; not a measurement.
{"formula": "Ni5IrZn6", "space_group": "Cmmm", "property": "orbital make-up of the electronic states", "method": {"name": "r²SCAN, with Löwdin's projections of the states", "program": "our DFT code", "known_error": "In our tests on 61 crystals, our DFT code and VASP agreed within 0.05 eV on a centre and 1 point on a share nine times in ten, but another choice of orbitals often changes a share by 10 to 60% of itself, and typically moves a centre by 0.1 eV, or by 0.3 for an early metal's d and 0.7 for a metal's p."}, "notes": ["Our DFT code projects the states on free atoms' orbitals, made orthogonal by Löwdin's method, and our own script averages over energy, so counts and shares are approximate.", "A shell's centre is the mean energy of the middle 80% of its filled states, over all its element's atoms, and its marks are the means around their 10% and 90% points. Its count includes its share of the bonds, so a formally empty shell has one too.", "In our tests against measurement (in arXiv:1505.05245 and arXiv:2007.11150), r²SCAN put the d states of Zn and Cd 1.6 to 3.2 eV too high.", "Energies are from the Fermi level, and states are counted down to −12 eV, or −17 for Zn 3d. A shell may have gaps between its marks, so its centre is a mean and needn't be a level. Weight in a distant band can pull a mark far out, and the centre too.", "Densities of states are of both spins, and are converged to about 5%, except beside narrow peaks and in dips. Those at the Fermi level are averaged over about 0.1 eV, so beside a steep edge they take in its tail.", "The rest of the states lies in shells that aren't named, such as most elements' outer s, or in no orbital, as between the atoms. Most metals' empty p shells aren't projected on, so their neighbours' counts and shares take in part of that weight.", "These states are calculated without spin–orbit coupling, which would split Ir 5d."], "values": {"filled_shells": {"Ni 3d": {"electrons_per_atom": 9.1, "centre_eV": -1.81, "lower_mark_eV": -3.4, "upper_mark_eV": -1.0}, "Ir 5d": {"electrons_per_atom": 8.6, "centre_eV": -2.9, "lower_mark_eV": -6.1, "upper_mark_eV": -1.0}, "Zn 3d": {"electrons_per_atom": 10.0, "centre_eV": -7.43, "lower_mark_eV": -7.9, "upper_mark_eV": -6.7}}, "states_at_the_fermi_level_per_eV_per_atom": 0.42, "mean_states_per_eV_per_atom_in_ranges_from_the_fermi_level": {"−1.5 to 0 eV": 1.19, "−0.3 to 0 eV": 0.32, "0 to 0.3 eV": 0.41, "0 to 1.5 eV": 0.36}, "shares_at_the_fermi_level_percent": {"Ni 3d": 58, "Ir 5d": 7, "Zn 3d": 1, "the rest": 34}, "states_at_the_fermi_level_per_eV_per_atom_of_its_element": {"Ni 3d": 0.58, "Ir 5d": 0.34, "Zn 3d": 0.011}}, "structure": {"cell": {"a": 4.072, "b": 12.213, "c": 5.762}, "sites": [["Ni", "2a", 0, 0, 0], ["Ni", "4i", 0, 0.332, 0], ["Ni", "4j", 0, 0.3345, 0.5], ["Ir", "2d", 0, 0, 0.5], ["Zn", "4l", 0, 0.5, 0.2378], ["Zn", "8n", 0, 0.1703, 0.2463]], "relaxed_in": "r²SCAN", "starting_structure": "a calculated one from the Alexandria database"}, "ground_state": {"method": "r²SCAN", "program": "our DFT code", "energy_above_hull_meV_per_atom": 3, "magnetic_order": "none"}, "notes_on_the_results": {"notes": ["Within 1.5 eV of the Fermi level the density of states, per eV and atom and averaged over about 0.1 eV, is highest (3.30) at −1.20 eV. It stays above half of that from −1.98 to −0.98 eV, which reaches beyond those 1.5 eV. Within 1.5 eV of the Fermi level it is lowest (0.24) at −0.35 eV."]}, "run_times": {"this_property": ["Our DFT code, r²SCAN single point with density of states (12 atoms, 486 k-points, 3,468-point k-mesh for the density of states): 58 s on 16 vCPUs (AMD EPYC)."]}}